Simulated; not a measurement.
{"property": "adsorption energy", "adsorbate": "RuO4", "adsorbate_name": "ruthenium tetroxide", "adsorbate_formula": "O4Ru", "surface": "dried amorphous SiO₂, with strained, exposed Si and 1.4 free OH per nm²", "series": ["Adsorption of compounds of Ru on dried amorphous SiO₂, with strained, exposed Si and 1.4 free OH per nm², changing the ligands", "Adsorption of RuO4 on amorphous SiO₂, changing how the surface is ended"], "definition": "The energy of the slab with one adsorbate, less those of the relaxed clean slab and the free adsorbate, so that a negative one means binding. It has no zero-point, thermal or spin–orbit term.", "method": "Plane-wave PAW DFT, with a dipole correction and Gaussian smearing of 0.01 eV, extrapolated to none. r²SCAN+rVV10 relaxed the slabs at a cutoff of 570 eV with the Γ point. rev-vdW-DF2, RPBE-D3, HSE06-D3 and ωB97M-V are self-consistent single points on those structures, at 510 eV (570 for ωB97M-V). D3 is the dftd3 library's, with zero damping for RPBE and Becke–Johnson damping for HSE06. The free adsorbate is in a box, at Γ. The DFT code's cutoffs are the middle of a smooth edge, and its single points have its search for lower electronic states. The slab's runs have no spin, and that with the adsorbate was tested for a magnetic state.", "slab": "The slab was cut from a glass that the learned potential PET-MAD-S 1.6 quenched from the melt, and that r²SCAN+rVV10 relaxed to zero stress. Its lower part is held, and the cut bonds there are capped with H or OH. That potential chose which silanols to condense, and annealed the top, and r²SCAN+rVV10 then chose among several forms. Its cell has 58 O, 29 Si and 8 H, and one adsorbate on one side, which is 0.69 per nm².", "search": "The learned potential PET-MAD with D3 and another learned potential proposed poses from 208 starts and 48 further moves. DFT took a few steps in 10 trials, and went on to relax 5. The search was for the whole molecule, and didn't look for its reactions, whose products may lie much lower. Starts were put in contact, so a barrier may lie between the gas and a structure here.", "known_errors": "Against 14 measured energies of small molecules on hydroxylated silica, r²SCAN+rVV10 failed our check. It missed them by 0.51 eV on average (95% of their mean), mostly binding too strongly, and changes between like cases by 0.30 eV (326%). The other methods' errors in the energies were 83% in rev-vdW-DF2, 78% in RPBE-D3, 101% in HSE06-D3 and 93% in ωB97M-V. All but one of those cases set a powder against the best site of a small patch of glass, which has deep hollows and strained Si. They leave out additions across a Si–O bond, by a rule made after the first results. On quartz, the one crystal, r²SCAN+rVV10's error was 5%. None of those adsorbates had Ru. In 76 adsorptions of molecules on silicon and, less often, its oxide and nitride, mostly weak ones, the mean differences from our values corrected to CCSD(T) were 8% (0.05 eV) for r²SCAN+rVV10, 10% for rev-vdW-DF2, 12% for ωB97M-V, 15% for RPBE-D3 and 17% for HSE06-D3. In 70 random cases, two searches that were at least as thorough as this one differed by over 0.05 eV in five (by up to 1.2 eV, or about 50%), and in a sixth only one of them found a minimum with the molecule whole. So a lower structure is missed in a few per cent or more. In 25 cases, 1.3 to 2 times the area moved the energy by 0.02 eV on average (1%), and 0.19 at most. In 27 cases on nine crystalline faces, a slab half as thick again moved it by 0.01 eV on average (1%) and 0.08 at most, but on rutile TiO₂(110) the thickness moved it by up to 0.3 eV (12%). ", "notes": ["This is one patch of 1.5 nm² of one glass, whose sites differ from each other and from other patches'. It has strained small rings, and hollows about 5 Å deep. Its two silanols are a vicinal pair, with no hydrogen bond. One top Si is strongly flattened, and may be unusually reactive.", "The energies here count from a higher, metastable form."], "in_r²SCAN+rVV10": {"geometry": {"about": "A bond here is a distance within 0.4 Å of the sum of two covalent radii, or 0.3 Å with H.", "binding": "1 of its O is bonded to 1 Si of the surface; its Ru is bonded to 1 O of the surface.", "bonds_to_the_surface": {"adsorbate O (which had bonds to 1 Ru) to surface Si (which had bonds to 4 O)": {"ang": [1.75], "bond_index_ICOBI": [0.55]}, "adsorbate Ru (which had bonds to 4 O) to surface O (which had bonds to 2 Si)": {"ang": [2.29], "bond_index_ICOBI": [0.22]}}, "height_of_its_lowest_O_over_the_outermost_O_ang": 0.13, "its_most_changed_bonds_free_and_adsorbed_ang": {"Ru–O": [[1.682, 1.804], [1.682, 1.668], [1.682, 1.676], [1.682, 1.679]]}, "largest_move_in_the_slab_but_for_H_ang": {"O": 0.43}, "shortest_distance_to_its_periodic_images_ang": 9.05}, "parts_of_the_energy_eV": {"straining_the_slab": 1.31, "straining_the_adsorbate": 0.71, "joining_the_two_in_those_shapes": -2.93}, "rVV10's_term_within_the_whole_eV": -0.32, "bader_charges_e": {"net_on_the_adsorbate's_atoms": -0.17, "at_its_closest_bonds_before_and_after": {"adsorbate O (which had bonds to 1 Ru)": [-0.61, -1.04], "surface Si (which had bonds to 4 O)": [3.31, 3.33], "adsorbate Ru (which had bonds to 4 O)": [2.42, 2.45], "surface O (which had bonds to 2 Si)": [-1.66, -1.53]}}, "dipole_of_the_free_adsorbate_debye": 0.0, "shift_of_the_vacuum_level_on_adsorption_eV": -0.37, "vibrations": {"about": "Harmonic and unscaled. The slab is fixed but for atoms bonded to the adsorbate (unless 6.5 or more times as heavy as their partner), so some modes are partly the slab's. The zero-point change is with all of it fixed. The adsorbed list has only modes with over 12% of their kinetic energy on the adsorbate, so it may lack the Ru–O stretching against the surface, in which mostly the slab's lighter atom moves. Modes against the surface are rough, and those under 100 cm⁻¹ aren't listed.", "free_per_cm": [987, 986, 986, 966, 363, 363, 363, 336, 336], "adsorbed_per_cm": [986, 978, 965, 799, 750, 672, 615, 471, 426, 368, 363, 333, 330, 264, 183, 163, 127, 110], "change_of_zero_point_energy_on_adsorption_eV": 0.05}, "other_relaxed_structures": [{"binding": "1 of its O is bonded to 1 Si of the surface; its Ru is bonded to 1 O of the surface.", "closest_bonds": ["adsorbate O (which had bonds to 1 Ru) to surface Si (which had bonds to 4 O), 1.75 Å", "adsorbate Ru (which had bonds to 4 O) to surface O (which had bonds to 2 Si), 2.28 Å"], "energy_from_the_same_zero_eV": -0.88}, {"binding": "1 of its O is bonded to 1 Si of the surface; its Ru is bonded to 2 O of the surface.", "closest_bonds": ["adsorbate O (which had bonds to 1 Ru) to surface Si (which had bonds to 4 O), 1.69 Å", "adsorbate Ru (which had bonds to 4 O) to surface O (which had bonds to 2 Si), 2.14 Å"], "energy_from_the_same_zero_eV": -0.74}, {"binding": "No atom of it is within bonding distance of the surface, and it has no ordinary hydrogen bond.", "energy_from_the_same_zero_eV": -0.66}], "structure": {"about": "In Å, from the slab's nearest atom, with z along the outward normal.", "cell_ang": [[12.048, 0.0, 0.0], [-0.184, 12.041, 0.0], [0.0, 0.0, 27.0]], "adsorbate": ["Ru 1.33 -1.94 1.89", "O 1.21 -1.91 3.56", "O 2.97 -2.04 1.55", "O 0.51 -3.31 1.41", "O 0.59 -0.31 1.61"], "nearest_atoms_of_the_slab": ["Si 0.00 0.00 0.00", "O 1.14 -1.52 -0.35", "O -0.66 1.47 0.49", "O -1.46 -0.87 0.02", "O 3.22 -3.18 -1.04", "Si 4.13 -4.08 -0.05", "O 5.38 -3.09 0.43", "O 2.97 -4.82 0.89", "O 1.02 0.80 -1.04", "Si 2.25 -1.96 -1.52", "O -1.74 -5.68 1.10", "O 0.62 -6.51 0.66", "Si 2.23 -6.27 0.49", "O 3.24 -0.75 -1.95"]}}, "orbital_levels_from_the_vacuum_eV": {"about": "A thin slab's edges differ from a thick crystal's, and may be those of either face. An empty level within 1.2 eV of the vacuum is left out.", "r²SCAN+rVV10": {"clean_slab_over_the_whole_zone": {"highest_filled": -8.0, "lowest_empty": -2.19}, "free_adsorbate": {"highest_filled": -9.23, "lowest_empty": -5.73}, "with_the_adsorbate_on_the_mesh": {"highest_filled": -7.57, "lowest_empty": -6.77, "shares_of_those_on_the_adsorbate": [0.02, 0.95]}}, "HSE06": {"clean_slab_over_the_whole_zone": {"highest_filled": -8.93, "lowest_empty": -2.01}, "free_adsorbate": {"highest_filled": -10.05, "lowest_empty": -5.56}, "with_the_adsorbate_on_the_mesh": {"highest_filled": -8.4, "lowest_empty": -6.62, "shares_of_those_on_the_adsorbate": [0.02, 0.96]}}}, "runs_below": "They are those on the slab with its adsorbate, and any that ran out of memory. The references' had like inputs, and are left out with their warnings. The first steps were stopped after six on purpose, which the DFT code can call a failure.", "run_times": ["relaxations with a learned potential, and not DFT (100 atoms): 54 s on one shared H100.", "search for poses with the learned potential PET-MAD-S 1.6.0 and D3 (100 atoms): 1,358 s on 16 vCPUs (AMD EPYC).", "r²SCAN+rVV10 first steps from several poses in the DFT code, 3 runs (100 atoms): 261 to 557 s each on 8 vCPUs (Intel Xeon).", "r²SCAN+rVV10 relaxation, 4 runs (100 atoms): 48 to 150 s each on 8 vCPUs (AMD EPYC, Intel Xeon).", "r²SCAN+rVV10 forces at displaced structures, for vibrations, in the DFT code (100 atoms): 826 s on 8 vCPUs (AMD EPYC).", "r²SCAN+rVV10 single point, 4 runs (100 atoms): 146 to 681 s each on 8 vCPUs (AMD EPYC, Intel Xeon).", "rev-vdW-DF2 and RPBE single points (100 atoms): 64 s on 8 vCPUs (Intel Xeon).", "HSE06 single point (100 atoms): 466 s on 8 vCPUs (Intel Xeon).", "ωB97M-V single point (100 atoms): 1,407 s on 8 vCPUs (Intel Xeon)."]}